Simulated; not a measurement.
{"formula": "Rb2ZrSe3", "space_group": "Cmcm", "property": "orbital make-up of the electronic states", "method": {"name": "r²SCAN+rVV10, with Löwdin's projections of the states", "program": "our DFT code", "known_error": "In our tests on 61 crystals, our DFT code and VASP agreed within 0.05 eV on a centre and 1 point on a share nine times in ten, but another choice of orbitals often changes a share by 10 to 60% of itself, and typically moves a centre by 0.1 eV, or by 0.3 for an early metal's d and 0.7 for a metal's p."}, "notes": ["Our DFT code projects the states on free atoms' orbitals, made orthogonal by Löwdin's method, and our own script averages over energy, so counts and shares are approximate.", "A shell's centre is the mean energy of the middle 80% of its filled states, over all its element's atoms, and its marks are the means around their 10% and 90% points. Its count includes its share of the bonds, so a formally empty shell has one too.", "Energies are from the valence-band top, and states are counted down to −17 eV. A shell may have gaps between its marks, so its centre is a mean and needn't be a level. Weight in a distant band can pull a mark far out, and the centre too.", "The shares of the highest filled and the lowest empty state are means over any states that are degenerate with them. Those within 0.3 eV can differ, since a flatter band nearby can outweigh that state.", "The rest of the states lies in shells that aren't named, such as most elements' outer s, or in no orbital, as between the atoms. Most metals' empty p shells aren't projected on, so their neighbours' counts and shares take in part of that weight.", "These states are calculated without spin–orbit coupling, which would split Rb 4p and Se 4p.", "The remaining notes are on the crystal's structure and ground state.", "The gap in r²SCAN+rVV10 is typically 20 to 30% too narrow, by our tests."], "caution": "The crystal's structure or ground state is in some doubt; see the notes after the results.", "values": {"filled_shells": {"Rb 4p": {"electrons_per_atom": 6.0, "centre_eV": -10.79, "lower_mark_eV": -11.1, "upper_mark_eV": -10.7}, "Zr 4d": {"electrons_per_atom": 2.7, "centre_eV": null, "lower_mark_eV": null, "upper_mark_eV": -1.2}, "Se 4p": {"electrons_per_atom": 4.9, "centre_eV": -1.72, "lower_mark_eV": -3.0, "upper_mark_eV": -0.6}}, "shares_within_0.3_eV_of_the_valence_band_top_percent": {"Se 4p": 92, "Zr 4d": 5, "the rest": 2}, "shares_within_0.3_eV_of_the_conduction_band_bottom_percent": {"Zr 4d": 78, "Se 4p": 11, "the rest": 11}, "shares_of_the_highest_filled_state_percent": {"Se 4p": 95, "Zr 4d": 3, "the rest": 2}, "shares_of_the_lowest_empty_state_percent": {"Zr 4d": 79, "Se 4p": 8, "the rest": 13}}, "structure": {"cell": {"a": 12.544, "b": 9.136, "c": 7.108}, "sites": [["Rb", "8g", 0.1562, 0.1674, 0.25], ["Zr", "4c", 0, 0.5857, 0.25], ["Se", "4c", 0, 0.8562, 0.25], ["Se", "8e", 0.3557, 0, 0]], "relaxed_in": "r²SCAN+rVV10", "starting_structure": "a calculated one from the Alexandria database"}, "ground_state": {"method": "r²SCAN+rVV10", "program": "our DFT code", "energy_above_hull_meV_per_atom": 0, "magnetic_order": "none"}, "notes_on_the_results": {"notes": ["Part of Zr 4d lies far down, among the s bands, which pull its lower mark down to −8.0 eV, and can pull its centre too, which comes out at −2.35 eV, so neither is given as a value.", "The highest energy at which Rb 4p holds most of the states is −10.53 eV, and the next band begins 6.75 eV above that.", "The remaining notes are on the crystal's structure and ground state.", "Learned potentials relaxed some other structures of this formula and put them higher, and DFT didn't calculate them, so one may still be lower."]}, "run_times": {"this_property": ["Our DFT code, r²SCAN+rVV10 single point with density of states (12 atoms, 4×4×4 k-mesh, 8×8×8 k-mesh for the density of states): 76 s on 16 vCPUs (Intel Xeon)."]}}